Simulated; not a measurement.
{"formula": "Ba2AuIn3", "space_group": "Cm", "property": "magnetic ground state among collinear orders", "method": {"name": "r²SCAN", "program": "dft", "known_error": "On metals with no moment on V to Ni or in an f shell in our tests, it told rightly whether a magnet has a net moment or is an antiferromagnet in 4 of 7, gave moments to 7 of 18 that have no magnetic order, and made weak magnets' moments several times too large. Its competing phases and elements may have used any of our builds. Put on one zero, their energies agreed within 0.13 meV per atom in nine of ten, but about one magnetic run in fifty ended in another state."}, "notes": ["The moments are spins alone, and a site's is that within a sphere whose radius is about 0.4 of its atom's shortest bond.", "A label such as Ba2 counts that element's sites, in the structure's order.", "The values with spin–orbit coupling rest on a further run, with no atom moved and the spins started along c. All the others leave it out.", "The polarisation is averaged over about 0.1 eV.", "This is the lowest state found from two collinear starts."], "caution": "Some of these results are doubtful; see the notes after them.", "structure": {"cell": {"a": 11.936, "b": 5.065, "c": 8.398, "beta": 132.63}, "sites": [["Ba", "2a", 0, 0, 0], ["Ba", "2a", 0.0992, 0, 0.6064], ["Au", "2a", 0.3846, 0, 0.5894], ["In", "2a", 0.388, 0, 0.2086], ["In", "2a", 0.7057, 0, 0.0204], ["In", "2a", 0.7246, 0, 0.4076]], "relaxed_in": "r²SCAN", "starting_structure": "a calculated one from the Materials Project"}, "values": {"magnetic_order": "ferromagnetic", "kind_of_order_is_decided_in_this_method": false, "net_moment_μB_per_formula_unit": 0.32, "magnetisation_T": 0.02, "site_moments_μB": {"Ba2": 0.03, "In1": 0.04}, "spin_polarisation_at_fermi_level_percent": 17, "with_spin_orbit": {"net_spin_moment_μB_per_formula_unit": 0.19}, "without_it_on_the_same_k_points": {"net_spin_moment_μB_per_formula_unit": 0.26}}, "ground_state": {"method": "r²SCAN", "program": "dft", "energy_above_hull_meV_per_atom": 40}, "notes_on_the_results": {"notes": ["The magnetic order is undecided, since no order with opposed spins was tried. The values are for parallel spins. DFT often gives a metal weak moments that the real one lacks, so this one's may not be real."]}}